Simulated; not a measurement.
{"formula": "NbGe2", "space_group": "I4/mmm", "property": "electric field gradients and quadrupole couplings", "method": {"name": "r²SCAN", "program": "dft", "known_error": "In our tests on 74 crystals, 83 quadrupole couplings of various elements lay typically 10% from the measured ones, and within 25% four times in five, though small ones can be far off."}, "notes": ["The gradients are for atoms at rest. Vzz is the tensor's principal value of largest size. A coupling is the size of eQVzz/h, for the isotope's tabulated quadrupole moment Q (Stone, IAEA, INDC(NDS)-0833, 2021)."], "caution": "Some of these results are doubtful; see the notes after them.", "values": {"sites": {"Nb": {"Vzz_1e21_V_per_m2": 2.37, "asymmetry": 0.0, "Vzz_axis": "along c (towards a neighbouring Ge)", "isotope": "93Nb", "quadrupole_coupling_size_MHz": 18.3, "highest_NQR_line_MHz": 3.05}, "Ge": {"Vzz_1e21_V_per_m2": 0.52, "asymmetry": 0.0, "isotope": "73Ge", "quadrupole_coupling_size_MHz": 2.44, "highest_NQR_line_MHz": 0.407}}}, "structure": {"cell": {"a": 3.387, "c": 8.507}, "sites": [["Nb", "2a", 0, 0, 0], ["Ge", "4e", 0, 0, 0.3363]], "relaxed_in": "r²SCAN", "starting_structure": "a calculated one from the Alexandria database"}, "ground_state": {"method": "r²SCAN", "program": "dft", "energy_above_hull_meV_per_atom": 85, "magnetic_order": "none"}, "notes_on_the_results": {"notes": ["By Löwdin's projections, Nb's d orbitals hold 4.43 electrons, and dxy + dx²−y² − (dxz + dyz)/2 − dz² is +0.08, with z along the axis of Vzz. These counts move charge from anions to cations, so they compare only between sites with like neighbours, and to about 0.03 electron. A positive imbalance makes Vzz more positive, but uneven p orbitals, which aren't counted, often outweigh it.", "At Ge, a coarser mesh of k-points may change the gradient by up to a quarter, or by 0.04 × 10²¹ V/m² where it is small.", "The remaining notes are on the crystal's structure and ground state.", "The crystal lies 85 meV per atom above another structure of this formula, one from the Materials Project in space group P6_222."]}, "run_times": {"this_property": ["r²SCAN single point with electric field gradients (3 atoms, 21,952 k-points): 12 s on 16 vCPUs (AMD EPYC).", "r²SCAN single point with electric field gradients (3 atoms, 9,000 k-points): 16 s on 4 vCPUs (AMD EPYC).", "r²SCAN single point (3 atoms, 4,608 k-points): 12 s on 4 vCPUs (AMD EPYC).", "Together these used 5.1 vCPU-minutes."]}}